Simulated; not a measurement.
{"series": "The 180° wall on (100), in BaTiO₃, a bulk crystal with a and b held at SrTiO₃'s measured lattice constant (doi:10.1007/s002690000103) and c relaxed, as in an epitaxial film, with a defect at (0.5, 0.5, 0.5) of the non-polar parent's cell, in a supercell of 180 sites", "what_changes": "the defect", "about": "These values are gathered from the members' own records, and the series may have further members that aren't given here. A pair of members is compared in the methods that have both. The methods disagree on it if two put it in opposite orders, each by more than any stated margin, and it's otherwise too close to tell if one is within that margin. Signs are counted likewise. A percentage is null where the mean size is within the margin. Agreement between methods doesn't show that they're right.", "quantities": [{"quantity": "the defect's binding energy to the wall, in eV", "methods_and_checks": ["Plane-wave PAW DFT at 0 K in the DFT code. The structures are r²SCAN+rVV10's, and the other methods are single points on those. No measured binding energy was found. In cells of 1.5 to 2.25 times the area, those of 54 cases in wurtzites changed on average by 7% of their mean size (one more took another form), three in PbTiO₃ by 27% and nine in HfO₂ by 23%."], "members": [{"member": "Al in place of Ti, with a charge of −1", "r²SCAN+rVV10": 0.008, "r²SCAN": 0.008, "PBEsol": 0.01, "LDA": 0.011, "HSE06": 0.008}, {"member": "Fe in place of Ti, with a charge of −1", "r²SCAN+rVV10": 0.009, "r²SCAN": 0.009, "PBEsol": 0.006, "LDA": 0.005, "HSE06": 0.011}, {"member": "Hf in place of Ti, neutral", "r²SCAN+rVV10": 0.024, "r²SCAN": 0.024, "PBEsol": 0.023, "LDA": 0.022, "HSE06": 0.026}, {"member": "Mg in place of Ti, with a charge of −2", "note": "Deep in A the defect shifted 1 of the rows beside it by over a third of a reversal. Deep in B the defect shifted 1 of the rows beside it by over a third of a reversal. ", "r²SCAN+rVV10": 0.033, "r²SCAN": 0.033, "PBEsol": 0.034, "LDA": 0.036, "HSE06": 0.034}, {"member": "Mn in place of Ti, neutral", "r²SCAN+rVV10": 0.01, "r²SCAN": 0.01, "PBEsol": 0.013, "LDA": 0.015, "HSE06": 0.01}, {"member": "Nb in place of Ti, with a charge of +1", "r²SCAN+rVV10": 0.003, "r²SCAN": 0.003, "PBEsol": 0.003, "LDA": 0.003, "HSE06": 0.001}, {"member": "Sc in place of Ti, with a charge of −1", "r²SCAN+rVV10": 0.031, "r²SCAN": 0.031, "PBEsol": 0.03, "LDA": 0.031, "HSE06": 0.032}, {"member": "Sn in place of Ti, neutral", "note": "Deep in A the defect shifted 1 of the rows beside it by over a third of a reversal. Deep in B the defect shifted 1 of the rows beside it by over a third of a reversal. ", "r²SCAN+rVV10": 0.032, "r²SCAN": 0.033, "PBEsol": 0.034, "LDA": 0.035, "HSE06": 0.033}, {"member": "Ta in place of Ti, with a charge of +1", "r²SCAN+rVV10": 0.006, "r²SCAN": 0.006, "PBEsol": 0.006, "LDA": 0.006, "HSE06": 0.006}, {"member": "W in place of Ti, with a charge of +2", "r²SCAN+rVV10": 0.002, "r²SCAN": 0.002, "PBEsol": 0.003, "LDA": 0.003, "HSE06": 0.002}, {"member": "Zr in place of Ti, neutral", "r²SCAN+rVV10": 0.026, "r²SCAN": 0.026, "PBEsol": 0.024, "LDA": 0.025, "HSE06": 0.026}], "agreement": {"margin": 0.02, "all methods": {"on_each_member's_sign": {"agree": 5, "disagree": 0, "too_close_to_tell": 6}, "on_each_pair's_order": {"agree": 17, "disagree": 0, "too_close_to_tell": 38}}, "r²SCAN against r²SCAN+rVV10": {"on_each_member's_sign": {"agree": 5, "disagree": 0, "too_close_to_tell": 6}, "on_each_pair's_order": {"agree": 22, "disagree": 0, "too_close_to_tell": 33}, "mean_difference": 9.09e-05, "mean_absolute_difference_as_percent_of_the_mean_size": null, "mean_absolute_difference_in_changes_between_members_as_percent_of_their_mean_size": null}, "PBEsol against r²SCAN+rVV10": {"on_each_member's_sign": {"agree": 5, "disagree": 0, "too_close_to_tell": 6}, "on_each_pair's_order": {"agree": 18, "disagree": 0, "too_close_to_tell": 37}, "mean_difference": 0.000182, "mean_absolute_difference_as_percent_of_the_mean_size": null, "mean_absolute_difference_in_changes_between_members_as_percent_of_their_mean_size": null}, "LDA against r²SCAN+rVV10": {"on_each_member's_sign": {"agree": 5, "disagree": 0, "too_close_to_tell": 6}, "on_each_pair's_order": {"agree": 17, "disagree": 0, "too_close_to_tell": 38}, "mean_difference": 0.000727, "mean_absolute_difference_as_percent_of_the_mean_size": null, "mean_absolute_difference_in_changes_between_members_as_percent_of_their_mean_size": null}, "HSE06 against r²SCAN+rVV10": {"on_each_member's_sign": {"agree": 5, "disagree": 0, "too_close_to_tell": 6}, "on_each_pair's_order": {"agree": 22, "disagree": 0, "too_close_to_tell": 33}, "mean_difference": 0.000455, "mean_absolute_difference_as_percent_of_the_mean_size": null, "mean_absolute_difference_in_changes_between_members_as_percent_of_their_mean_size": null}}}, {"quantity": "the barrier of the step through the defect, as the mean of its two directions, less the clean wall's, in eV", "methods_and_checks": ["Plane-wave PAW DFT at 0 K in the DFT code. The structures are r²SCAN+rVV10's, and the other methods are single points on those. These barriers are for a periodic cell, and none has been checked against a measurement. In AlN eight defects' effects on one changed by 100% of their mean size, on average, in a cell of twice the area. The wall was held flat, so that all the rows of atoms in one plane reverse together. A wall that moves row by row meets lower barriers."], "members": [{"member": "Al in place of Ti, with a charge of −1", "r²SCAN+rVV10": -0.128, "r²SCAN": -0.132, "PBEsol": -0.152, "LDA": -0.152, "HSE06": -0.157}, {"member": "Fe in place of Ti, with a charge of −1", "r²SCAN+rVV10": -0.135, "r²SCAN": -0.14, "PBEsol": -0.12, "LDA": -0.125, "HSE06": -0.187}, {"member": "Hf in place of Ti, neutral", "r²SCAN+rVV10": -0.139, "r²SCAN": -0.147, "PBEsol": -0.14, "LDA": -0.161, "HSE06": -0.195}, {"member": "Mg in place of Ti, with a charge of −2", "note": "Deep in A the defect shifted 1 of the rows beside it by over a third of a reversal. Deep in B the defect shifted 1 of the rows beside it by over a third of a reversal. ", "r²SCAN+rVV10": -0.2, "r²SCAN": -0.209, "PBEsol": -0.206, "LDA": -0.23, "HSE06": -0.267}, {"member": "Mn in place of Ti, neutral", "r²SCAN+rVV10": 0.023, "r²SCAN": 0.023, "PBEsol": 0.021, "LDA": 0.028, "HSE06": 0.042}, {"member": "Nb in place of Ti, with a charge of +1", "r²SCAN+rVV10": -0.076, "r²SCAN": -0.079, "PBEsol": -0.078, "LDA": -0.09, "HSE06": -0.1}, {"member": "Sc in place of Ti, with a charge of −1", "r²SCAN+rVV10": -0.166, "r²SCAN": -0.174, "PBEsol": -0.17, "LDA": -0.192, "HSE06": -0.229}, {"member": "Sn in place of Ti, neutral", "note": "Deep in A the defect shifted 1 of the rows beside it by over a third of a reversal. Deep in B the defect shifted 1 of the rows beside it by over a third of a reversal. ", "r²SCAN+rVV10": -0.161, "r²SCAN": -0.168, "PBEsol": -0.166, "LDA": -0.189, "HSE06": -0.217}, {"member": "Ta in place of Ti, with a charge of +1", "r²SCAN+rVV10": -0.099, "r²SCAN": -0.103, "PBEsol": -0.1, "LDA": -0.11, "HSE06": -0.135}, {"member": "W in place of Ti, with a charge of +2", "r²SCAN+rVV10": -0.05, "r²SCAN": -0.052, "PBEsol": -0.053, "LDA": -0.06, "HSE06": -0.062}, {"member": "Zr in place of Ti, neutral", "r²SCAN+rVV10": -0.132, "r²SCAN": -0.139, "PBEsol": -0.132, "LDA": -0.152, "HSE06": -0.19}], "agreement": {"margin": 0.02, "all methods": {"on_each_member's_sign": {"agree": 11, "disagree": 0}, "on_each_pair's_order": {"agree": 44, "disagree": 1, "too_close_to_tell": 10}}, "r²SCAN against r²SCAN+rVV10": {"on_each_member's_sign": {"agree": 11, "disagree": 0}, "on_each_pair's_order": {"agree": 48, "disagree": 0, "too_close_to_tell": 7}, "mean_difference": -0.00518, "mean_absolute_difference_as_percent_of_the_mean_size": 4.4, "mean_absolute_difference_in_changes_between_members_as_percent_of_their_mean_size": 4.8}, "PBEsol against r²SCAN+rVV10": {"on_each_member's_sign": {"agree": 11, "disagree": 0}, "on_each_pair's_order": {"agree": 45, "disagree": 0, "too_close_to_tell": 10}, "mean_difference": -0.003, "mean_absolute_difference_as_percent_of_the_mean_size": 4.8, "mean_absolute_difference_in_changes_between_members_as_percent_of_their_mean_size": 12.4}, "LDA against r²SCAN+rVV10": {"on_each_member's_sign": {"agree": 11, "disagree": 0}, "on_each_pair's_order": {"agree": 46, "disagree": 0, "too_close_to_tell": 9}, "mean_difference": -0.0155, "mean_absolute_difference_as_percent_of_the_mean_size": 15.3, "mean_absolute_difference_in_changes_between_members_as_percent_of_their_mean_size": 21.6}, "HSE06 against r²SCAN+rVV10": {"on_each_member's_sign": {"agree": 11, "disagree": 0}, "on_each_pair's_order": {"agree": 48, "disagree": 0, "too_close_to_tell": 7}, "mean_difference": -0.0395, "mean_absolute_difference_as_percent_of_the_mean_size": 36.1, "mean_absolute_difference_in_changes_between_members_as_percent_of_their_mean_size": 42.2}}}, {"quantity": "the highest climb to pass the defect, in the harder direction, less the clean wall's barrier, in eV", "methods_and_checks": ["Plane-wave PAW DFT at 0 K in the DFT code. The structures are r²SCAN+rVV10's, and the other methods are single points on those. These barriers are for a periodic cell, and none has been checked against a measurement. In AlN eight defects' effects on one changed by 100% of their mean size, on average, in a cell of twice the area. The wall was held flat, so that all the rows of atoms in one plane reverse together. A wall that moves row by row meets lower barriers."], "members": [{"member": "Al in place of Ti, with a charge of −1", "r²SCAN+rVV10": 0.008, "r²SCAN": 0.008, "PBEsol": 0.011, "LDA": 0.011, "HSE06": 0.008}, {"member": "Fe in place of Ti, with a charge of −1", "r²SCAN+rVV10": 0.009, "r²SCAN": 0.009, "PBEsol": 0.006, "LDA": 0.005, "HSE06": 0.012}, {"member": "Hf in place of Ti, neutral", "r²SCAN+rVV10": 0.025, "r²SCAN": 0.024, "PBEsol": 0.023, "LDA": 0.022, "HSE06": 0.026}, {"member": "Mg in place of Ti, with a charge of −2", "note": "Deep in A the defect shifted 1 of the rows beside it by over a third of a reversal. Deep in B the defect shifted 1 of the rows beside it by over a third of a reversal. ", "r²SCAN+rVV10": 0.033, "r²SCAN": 0.033, "PBEsol": 0.034, "LDA": 0.037, "HSE06": 0.034}, {"member": "Mn in place of Ti, neutral", "r²SCAN+rVV10": 0.023, "r²SCAN": 0.023, "PBEsol": 0.021, "LDA": 0.028, "HSE06": 0.042}, {"member": "Nb in place of Ti, with a charge of +1", "r²SCAN+rVV10": 0.003, "r²SCAN": 0.003, "PBEsol": 0.004, "LDA": 0.004, "HSE06": 0.002}, {"member": "Sc in place of Ti, with a charge of −1", "r²SCAN+rVV10": 0.031, "r²SCAN": 0.032, "PBEsol": 0.031, "LDA": 0.032, "HSE06": 0.033}, {"member": "Sn in place of Ti, neutral", "note": "Deep in A the defect shifted 1 of the rows beside it by over a third of a reversal. Deep in B the defect shifted 1 of the rows beside it by over a third of a reversal. ", "r²SCAN+rVV10": 0.033, "r²SCAN": 0.033, "PBEsol": 0.034, "LDA": 0.035, "HSE06": 0.034}, {"member": "Ta in place of Ti, with a charge of +1", "r²SCAN+rVV10": 0.006, "r²SCAN": 0.006, "PBEsol": 0.007, "LDA": 0.006, "HSE06": 0.006}, {"member": "W in place of Ti, with a charge of +2", "r²SCAN+rVV10": 0.002, "r²SCAN": 0.003, "PBEsol": 0.003, "LDA": 0.003, "HSE06": 0.002}, {"member": "Zr in place of Ti, neutral", "r²SCAN+rVV10": 0.026, "r²SCAN": 0.026, "PBEsol": 0.024, "LDA": 0.025, "HSE06": 0.026}], "agreement": {"margin": 0.02, "all methods": {"on_each_member's_sign": {"agree": 6, "disagree": 0, "too_close_to_tell": 5}, "on_each_pair's_order": {"agree": 15, "disagree": 0, "too_close_to_tell": 40}}, "r²SCAN against r²SCAN+rVV10": {"on_each_member's_sign": {"agree": 6, "disagree": 0, "too_close_to_tell": 5}, "on_each_pair's_order": {"agree": 19, "disagree": 0, "too_close_to_tell": 36}, "mean_difference": 9.09e-05, "mean_absolute_difference_as_percent_of_the_mean_size": null, "mean_absolute_difference_in_changes_between_members_as_percent_of_their_mean_size": null}, "PBEsol against r²SCAN+rVV10": {"on_each_member's_sign": {"agree": 6, "disagree": 0, "too_close_to_tell": 5}, "on_each_pair's_order": {"agree": 15, "disagree": 0, "too_close_to_tell": 40}, "mean_difference": -9.09e-05, "mean_absolute_difference_as_percent_of_the_mean_size": null, "mean_absolute_difference_in_changes_between_members_as_percent_of_their_mean_size": null}, "LDA against r²SCAN+rVV10": {"on_each_member's_sign": {"agree": 6, "disagree": 0, "too_close_to_tell": 5}, "on_each_pair's_order": {"agree": 18, "disagree": 0, "too_close_to_tell": 37}, "mean_difference": 0.000818, "mean_absolute_difference_as_percent_of_the_mean_size": null, "mean_absolute_difference_in_changes_between_members_as_percent_of_their_mean_size": null}, "HSE06 against r²SCAN+rVV10": {"on_each_member's_sign": {"agree": 6, "disagree": 0, "too_close_to_tell": 5}, "on_each_pair's_order": {"agree": 20, "disagree": 0, "too_close_to_tell": 35}, "mean_difference": 0.00236, "mean_absolute_difference_as_percent_of_the_mean_size": null, "mean_absolute_difference_in_changes_between_members_as_percent_of_their_mean_size": null}}}]}